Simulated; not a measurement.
{"formula": "V2IrPd5", "space_group": "Amm2", "property": "Bader charges", "method": {"name": "r²SCAN, with Bader's analysis of the density", "program": "our DFT code", "known_error": "In our tests on over 100 crystals, our DFT code's and VASP's mean charges of an element differed by 0.01 e in the median, and by about 0.3 e at most, in perchlorates, where our DFT code's match a calculation with all the electrons."}, "notes": ["A Bader charge is not an oxidation state: in a salt it's usually smaller, and in an alloy it also counts how the atoms share the space.", "Our own script averages the atoms' charges, and gives any maximum of the density on a bond between two like atoms of a non-metal or metalloid to those atoms.", "Electrons between the atoms, as in an electride, count as an atom's unless the density has a maximum there.", "The values leave out spin–orbit coupling.", "The remaining notes are on the crystal's structure and ground state.", "r²SCAN can give a metal moments that are too large, or that the real one lacks, and can choose the wrong order."], "caution": "The crystal's structure or ground state is in some doubt; see the notes after the results.", "structure": {"cell": {"a": 4.413, "b": 5.417, "c": 9.592}, "sites": [["V", "2a", 0, 0, 0], ["V", "2b", 0.5, 0, 0.3473], ["Ir", "2a", 0, 0, 0.4997], ["Pd", "2b", 0.5, 0, 0.8436], ["Pd", "4d", 0, 0.2469, 0.2527], ["Pd", "4e", 0.5, 0.2479, 0.0894]], "relaxed_in": "r²SCAN", "starting_structure": "a calculated one from the Open Quantum Materials Database"}, "values": {"mean_charges_e": {"V": 1.31, "Ir": -0.71, "Pd": -0.38}, "mean_basin_volumes_Å3": {"V": 9.6, "Ir": 17.9, "Pd": 15.5}}, "ground_state": {"method": "r²SCAN", "program": "our DFT code", "energy_above_hull_meV_per_atom": 56, "magnetic_order": "antiferromagnetic", "kind_of_order_is_decided_in_this_method": false}, "notes_on_the_results": {"notes": ["The remaining notes are on the crystal's structure and ground state.", "The magnetic order is undecided, since the lowest states are too close to rank with confidence.", "In its magnetic order, a distortion shifts atoms by up to 0.01 Å, which is averaged out in the structure that is given."]}, "run_times": {"this_property": ["Our DFT code, r²SCAN single point with Bader charges (16 atoms, 432 k-points, spin-polarised): 3.6 min on 16 vCPUs (AMD EPYC)."]}}